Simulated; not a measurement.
{"formula": "BaCa2Si3O9", "space_group": "P-1", "property": "Seebeck coefficient against doping and temperature", "of": {"carriers": "holes"}, "method": {"name": "Boltzmann equation at a constant relaxation time, on r²SCAN's bands with spin–orbit coupling", "program": "The DFT code and BoltzTraP2 26.3.1", "known_error": "In our only tests with gaps over 1 eV in r²SCAN, on three oxides and TiCoSb, whose gaps reach 2.2 eV, it fell short of all 14 measured coefficients, typically by a third. Our checks add no k-points between the lines that a note describes, so a value can occasionally be off by several times what they show, above all where many bands cross near an edge, as in a supercell."}, "notes": ["Each mass is that of one parabolic band with as many holes and the same conductivity or Seebeck coefficient.", "While one sign of carrier conducts, the coefficient depends on how the relaxation time changes with energy, and not on its length. The second set of values has scattering in proportion to the density of states, which in doped crystals missed measurements by more, nearly always falling short, and sometimes had the wrong sign.", "The highest power factor is sought among the dopings of 10¹⁷ to 10²¹ per cm³ that give the coefficient the carriers' own sign, and leave the Fermi level within 0.5 eV of the gap.", "Doping only moves the Fermi level in the static crystal's bands, which is crude at 10²¹ per cm³. Phonon drag and polarons are left out, and whether the crystal can be so doped or so heated isn't calculated.", "The remaining notes are on the crystal's structure and ground state.", "The gap in r²SCAN is typically 20 to 30% too narrow, by our tests."], "caution": "Some of these results are doubtful; see the notes after them.", "values": {"net_doping_per_cm3": [1e+18, 1e+19, 1e+20, 1e+21], "seebeck_coefficient_microvolt_per_K": {"300 K": [732, 533, 334, 123], "600 K": [741, 542, 343, 129], "900 K": [743, 544, 344, 130]}, "seebeck_coefficient_with_scattering_by_density_of_states_microvolt_per_K": {"300 K": [752, 554, 354, 141], "600 K": [752, 554, 354, 138], "900 K": [749, 551, 351, 136]}, "seebeck_coefficient_by_axis_microvolt_per_K": {"best conducting": {"300 K": [733, 534, 335, 123], "600 K": [741, 542, 343, 128], "900 K": [742, 543, 343, 129]}, "second": {"300 K": [696, 497, 298, 100], "600 K": [734, 536, 337, 132], "900 K": [758, 560, 361, 160]}, "third": {"300 K": [733, 535, 336, 134], "600 K": [759, 560, 361, 152], "900 K": [796, 598, 399, 200]}}, "conductivity_over_relaxation_time_1e18_per_ohm_m_s": {"300 K": [0.0068, 0.068, 0.67, 6.2], "600 K": [0.005, 0.05, 0.5, 4.4], "900 K": [0.0038, 0.038, 0.38, 3.3]}, "conductivity_over_relaxation_time_by_axis_1e18_per_ohm_m_s": {"best conducting": {"300 K": [0.02, 0.2, 1.9, 18], "600 K": [0.015, 0.15, 1.4, 13], "900 K": [0.011, 0.11, 1.1, 9.4]}, "second": {"300 K": [0.00054, 0.0054, 0.052, 0.38], "600 K": [0.00034, 0.0034, 0.033, 0.28], "900 K": [0.00026, 0.0026, 0.026, 0.22]}, "third": {"300 K": [0.0002, 0.002, 0.019, 0.18], "600 K": [0.00016, 0.0016, 0.016, 0.14], "900 K": [0.00014, 0.0014, 0.014, 0.13]}}, "fermi_level_below_the_valence_band_top_eV": {"300 K": [-0.18, -0.12, -0.06, 0.02], "600 K": [-0.38, -0.27, -0.14, -0.01], "900 K": [-0.6, -0.42, -0.24, -0.04]}, "conductivity_mass_in_electron_masses": {"300 K": [4.2, 4.2, 4.2, 4.5], "600 K": [5.6, 5.6, 5.6, 6.4], "900 K": [7.3, 7.4, 7.5, 8.7]}, "seebeck_mass_in_electron_masses": {"300 K": [6.3, 6.3, 6.2, 4.7], "600 K": [3.4, 3.4, 3.3, 2.5], "900 K": [2.3, 2.3, 2.2, 1.7]}, "highest_power_factor_over_relaxation_time_1e10_W_per_m_K2_s": {"300 K": 12, "600 K": 9.2, "900 K": 7.0}, "doping_at_that_power_factor_per_cm3": {"300 K": 5e+20, "600 K": 5e+20, "900 K": 5e+20}, "seebeck_coefficient_at_that_power_factor_microvolt_per_K": {"300 K": 193, "600 K": 201, "900 K": 202}, "gap_of_these_bands_eV": 5.49}, "structure": {"cell": {"a": 6.693, "b": 6.759, "c": 9.622, "alpha": 88.28, "beta": 69.79, "gamma": 77.73}, "sites": [["Ba", "2i", 0.1691, 0.4515, 0.1514], ["Ca", "2i", 0.2261, 0.9379, 0.8277], ["Ca", "2i", 0.2749, 0.2208, 0.4891], ["Si", "2i", 0.2306, 0.7351, 0.4809], ["Si", "2i", 0.2917, 0.9413, 0.1951], ["Si", "2i", 0.3766, 0.4036, 0.7764], ["O", "2i", 0.0385, 0.6407, 0.5866], ["O", "2i", 0.138, 0.8618, 0.3548], ["O", "2i", 0.1534, 0.0087, 0.0892], ["O", "2i", 0.2275, 0.601, 0.8755], ["O", "2i", 0.2337, 0.2669, 0.7366], ["O", "2i", 0.337, 0.8729, 0.5557], ["O", "2i", 0.4001, 0.1134, 0.2328], ["O", "2i", 0.4252, 0.5454, 0.3722], ["O", "2i", 0.4826, 0.7298, 0.1242]], "relaxed_in": "r²SCAN", "starting_structure": "a measured one from the Crystallography Open Database"}, "ground_state": {"method": "r²SCAN", "program": "dft", "energy_above_hull_meV_per_atom": 0, "magnetic_order": "none"}, "notes_on_the_results": {"notes": ["The bands have a gap of 5.49 eV, against a gap of 5.49 eV without spin–orbit coupling.", "Within 0.3 eV of their top, the valence bands have maxima at Γ (one valley).", "The sums count the calculated bands' states within 1.2 eV of the band edges, with BoltzTraP2's limit on the Fermi function's argument (fd._FD_XMAX) set to 60. For the second set, our script finds the mean squared velocity at each energy in bins of 0.005 meV, on up to eight randomly shifted k-meshes.", "BoltzTraP2 interpolated the bands from 1,508 k-points that symmetry leaves distinct, and misses further points near the edges by about 1 meV. The crystal's lattice planes lie up to 9.0 Å apart, so each k-point near a band edge was put on a line of 16 across the zone, at right angles to those planes. As a check, the sums were repeated with lines of half as many, and with a Fourier series that is smoother from one line to the next, each time with other random shifts. That changes the given tables of Seebeck coefficients and conductivities by 1% or less, with a coefficient's size taken as at least 86 μV/K and at most 500.", "The values without an axis are for grains of all orientations side by side. In so low a symmetry the axes are the conductivity's principal ones, which are found anew at each doping and temperature. It can conduct under 5% as well along the second and along the third as it does at best, so the coefficient there is of little use."]}, "run_times": {"this_property": ["r²SCAN+SOC single point with band energies, 4 runs (30 atoms, 24 k-points): from 26 s (bands at 20 k-points) to 99 s (bands at 111 k-points) on 16 vCPUs (AMD EPYC), summing to 4.7 min.", "r²SCAN+SOC single point with band energies, 6 runs (30 atoms, 24 k-points): from 5.0 min (bands at 208 k-points) to 17 min (bands at 207 k-points) on 16 vCPUs (Intel Xeon), summing to 46 min.", "BoltzTraP2, band interpolation and Boltzmann transport, 3 runs (30 atoms, 17 bands): from 23 s (756 irreducible k-points) to 32 s (1,508 irreducible k-points) on 4 vCPUs (AMD EPYC), summing to 81 s.", "BoltzTraP2, band interpolation and search for valleys (30 atoms, 17 bands, 268 irreducible k-points): 3 s on 4 vCPUs (AMD EPYC).", "Together these used 14 vCPU-hours."]}}